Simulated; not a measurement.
{"fragment": "cyclo[CH(SiI3)CHCHCHCH]", "formula": "SiC5H5I3", "face": "PtSi(011)", "about": "Part of a network of reactions for the thermal atomic layer deposition of PtSi on itself. The slab was cut from the crystal at rev-vdW-DF2's lattice (a = 5.657, b = 3.626, c = 5.967 Å), and is 8.2 Å thick, with its lowest 50% of atoms held and Si outermost. In rev-vdW-DF2 it had the lowest surface energy of 37 endings of 9 low-index faces that aren't polar, each in its smallest cell, at chemical potentials midway between those of the film's equilibria with its two neighbouring solids. In rev-vdW-DF2's tests of this slab with Cl, CO and an adatom, a finer k-mesh than the energies' moved an energy of adsorption by up to 0.02 eV (1.4%), and more held layers by 0.11 eV (9.7%), where the percentages are of those energies' mean size.", "method": "Plane-wave PAW DFT. rev-vdW-DF2 made the structures and vibrations, from starts that learned potentials proposed, and r²SCAN+rVV10, optB88-vdW and RPBE are single points on those structures. optB88-vdW is close kin to rev-vdW-DF2, so their agreement shows little, and RPBE has no dispersion, so it binds large fragments too weakly. A star marks what is adsorbed. Each fragment is alone in its cell on a clean face, where a film that grows is crowded and rough. Energies are electronic, with no zero-point energy unless they say so. The slab is Pt48Si48, with its lowest 48 atoms held, in a cell of 1.58 nm² by 27.5 Å, with a dipole correction. Its k-mesh is 2×2 shifted for structures and 2×2 shifted for energies, which are extrapolated from a Gaussian smearing of 0.2 eV. Each energy had a search for lower electronic states. rev-vdW-DF2's also tested for a magnet, and the other methods have spin only where it found one. Free molecules and solids were relaxed in rev-vdW-DF2 too, in cells and meshes of their own, and each method has one cutoff for them and the slab. Atoms count as bonded within 1.22 times the sum of their covalent radii plus 0.1 Å, and hollows of different stacking aren't told apart. Wavenumbers are with the slab held still, so by the reduced mass the stretch of a bond to one of its atoms is too low, by up to about half where that atom is much the lighter.", "search": "The learned potential PET-MAD relaxed 112 starts, which were made by bringing the free molecule down onto the face, so a form that lies behind a barrier isn't among them. It then tried 96 changes to the lowest. Another learned potential relaxed 144 more starts. DFT relaxed 4 of the proposed structures.", "known_errors": ["Against 9 binding energies of H, O and small molecules on Ru, Rh and Ir, derived from measurements, the mean absolute error was 0.33 eV (29% of the mean size) in rev-vdW-DF2, 0.49 (43%) in r²SCAN+rVV10, 0.33 (29%) in optB88-vdW and 0.29 (25%) in RPBE. In rev-vdW-DF2, all of them were too strong. RPBE's error is mostly that of NH₃ and two alkanes, which it binds too weakly or not at all. In rev-vdW-DF2, 7 differences between them of over 0.2 eV (0.61 on average) were 25% off, and 100% had the right sign. So rev-vdW-DF2 missed our pass mark (0.2 eV and 25%, with differences under 50% off and 85% right in sign). Trends between faces are barely tested. No measured case had a halogen, a precursor or a large ligand, or was on Mo or a compound.", "A random 75 early fragments were searched again, about three times as hard and from another seed. In rev-vdW-DF2 that found a state over 0.1 eV lower (3% of a mean formation energy) in 6 of them, by at most 0.8 eV. The larger ones among them had had about 50 to 65 starts on PET-MAD, where later ones have 112."], "adsorption_energy_eV": {"reaction": "cyclo[CH(SiI3)CHCHCHCH](g) → cyclo[CH(SiI3)CHCHCHCH]*", "rev-vdW-DF2": -2.34, "r²SCAN+rVV10": -2.73, "optB88-vdW": -2.42, "RPBE": -0.82, "range": "1.91 eV, 92% of their mean size (0.39 eV without RPBE)", "signs": "agree"}, "formation_energy_eV": {"reaction": "3 HI(g) + SiH4(g) + 5 CH4(g) → cyclo[CH(SiI3)CHCHCHCH]* + 11 H2(g)", "rev-vdW-DF2": 1.47, "r²SCAN+rVV10": 1.76, "optB88-vdW": 1.29, "RPBE": 4.05, "range": "2.76 eV, 129% of their mean size (0.47 eV without RPBE)", "signs": "agree"}, "desorption": {"about": "Whole, by detailed balance with an ideal gas, assuming that every collision sticks with no barrier, on 15 sites a nm². It may react sooner. The adsorbate's atoms vibrate harmonically on a rigid slab, with imaginary modes and those under 50 cm⁻¹ raised to that, which understates the entropy of what is loosely bound.", "°C": [200, 300, 400], "rev-vdW-DF2_zero_point_change_on_adsorbing_eV": 0.04, "free_energy_of_adsorption_at_10_Pa_eV": {"rev-vdW-DF2": [-0.73, -0.4, -0.07], "r²SCAN+rVV10": [-1.12, -0.79, -0.46], "optB88-vdW": [-0.81, -0.48, -0.15]}, "log10_rate_constant_per_s": {"rev-vdW-DF2": [-4.2, 0.0, 2.9], "r²SCAN+rVV10": [-8.3, -3.4, 0.0], "optB88-vdW": [-5.0, -0.7, 2.3], "range": [4.1, 3.4, 2.9]}, "unbound_at_this_structure_or_too_weakly_bound_for_a_rate_in": ["RPBE"]}, "in_rev-vdW-DF2": {"bonded": "C to 1 Si (×2)", "bonds_to_the_slab_Å": {"C7–Si(s)": [1.95], "C13–Si(s)": [1.96]}, "own_bonds_Å": {"I1–Si2": 2.47, "Si2–I3": 2.47, "Si2–I4": 2.46, "Si2–C5": 1.89, "C5–C7": 1.56, "C7–C9": 1.5, "C9–C11": 1.35, "C5–C13": 1.55, "C11–C13": 1.5}, "bader_charge_e": -1.08, "bader_charges_e": {"I1": -0.46, "Si2": 1.96, "I3": -0.45, "I4": -0.46, "C5": -0.67, "C7": -0.58, "C9": -0.04, "C11": -0.04, "C13": -0.57}, "work_function_eV": {"clean": 5.07, "with_it": 4.85}, "largest_move_of_a_slab_atom_Å": 0.12, "wavenumbers_cm-1": "12 13 17 37 43 46 75 81 117 137 151 211 266 318 351 391 398 531 644 698 752 759 767 889 895 914 966 992 1037 1069 1096 1152 1166 1205 1230 1313 1553 2783 2946 2966 3094 3113", "poses_and_their_eV_above_it_on_the_structures_mesh": [["C to 1 Si (×2)", 0.0], ["C to 1 Si (×2)", 0.32], ["C to 1 Si (×2)", 0.48]], "structure_Å": "I1 0.00 0.00 3.44; Si2 2.44 0.36 3.52; I3 2.91 2.77 3.24; I4 3.40 -0.48 5.62; C5 3.15 -0.48 1.98; H6 2.61 0.10 1.20; C7 4.70 -0.33 1.82; H8 5.14 0.47 2.44; C9 5.20 -1.70 2.13; H10 6.25 -1.93 2.28; C11 4.20 -2.61 2.16; H12 4.34 -3.69 2.31; C13 2.87 -2.00 1.85; H14 2.03 -2.37 2.45; Si(s) 5.01 0.09 -0.06; Si(s) 2.59 -2.43 -0.05"}, "run_times": ["a search for a fragment's poses with the learned potential PET-MAD (110 atoms): 1,013 s on 16 vCPUs (AMD EPYC).", "relaxations with a learned potential, and not DFT (110 atoms): 32 s on one shared H100.", "rev-vdW-DF2 relaxation of a slab, 5 runs (96 to 110 atoms): 43 to 332 s each on 16 vCPUs (AMD EPYC, Intel Xeon).", "rev-vdW-DF2 single point on a slab, with a search for lower electronic states, 3 runs (96 to 110 atoms): 36 to 480 s each on 16 vCPUs (AMD EPYC, Intel Xeon).", "r²SCAN+rVV10 single point on a slab, with a search for lower electronic states, 2 runs (96 to 110 atoms): 139 to 464 s each on 16 vCPUs (AMD EPYC, Intel Xeon).", "optB88-vdW single point on a slab, with a search for lower electronic states, 2 runs (96 to 110 atoms): 39 to 206 s each on 16 vCPUs (AMD EPYC, Intel Xeon).", "RPBE single point on a slab, with a search for lower electronic states, 2 runs (96 to 110 atoms): 25 to 63 s each on 16 vCPUs (AMD EPYC).", "rev-vdW-DF2 force constants of an adsorbate by finite differences in the DFT code, 3 runs (110 atoms): 574 to 725 s each on 16 vCPUs (AMD EPYC)."]}